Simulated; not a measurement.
{"formula": "Hf3Fe2Zn", "space_group": "P4/mmm", "property": "altermagnetism and spin splitting", "method": {"name": "r²SCAN", "program": "dft", "known_error": "Its classing of a given order agreed with a second analysis for all 137 antiferromagnets in our tests, so it is as sure as the calculated order and structure."}, "notes": ["In the calculated order, spins are opposed in all of the Fe–Fe pairs at 3.18 Å and in none at 3.21 Å. The real crystal's pattern can be another.", "The values leave out spin–orbit coupling.", "The remaining notes are on the crystal's structure and ground state.", "r²SCAN puts the magnetic metals Cr, Fe and Co too low in energy beside many of their compounds, so one that has been made can seem unstable, most of all where that element is among its competing phases.", "r²SCAN can give a metal moments that are too large, or that the real one lacks, and can choose the wrong order."], "caution": "The crystal's structure or ground state is in some doubt; see the notes after the results.", "values": {"is_altermagnet": false, "largest_spin_moment_within_a_sphere_μB": 1.4}, "structure": {"cell": {"a": 3.205, "c": 9.581}, "sites": [["Hf", "1a", 0, 0, 0], ["Hf", "2g", 0, 0, 0.3198], ["Fe", "2h", 0.5, 0.5, 0.1658], ["Zn", "1d", 0.5, 0.5, 0.5]], "relaxed_in": "r²SCAN", "starting_structure": "a calculated one from the Alexandria database"}, "ground_state": {"method": "r²SCAN", "program": "dft", "energy_above_hull_meV_per_atom": 54, "magnetic_order": "antiferromagnetic", "kind_of_order_is_decided_in_this_method": false}, "notes_on_the_results": {"notes": ["It isn't an altermagnet, since a translation takes one spin's atoms to the other's, which makes the two spins' bands the same at every k-point. None of the orders that were searched is one.", "The remaining notes are on the crystal's structure and ground state.", "The magnetic order is undecided, since the lowest states are too close to rank with confidence."]}}